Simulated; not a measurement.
{"formula": "HfTiPdCu", "space_group": "P4mm", "property": "plasma frequency and Fermi velocity", "method": {"name": "r²SCAN", "program": "The DFT code and BoltzTraP2 26.3.1", "known_error": "In our tests on 28 metals, its plasma frequencies missed the measured ones by 13% in the median and were mostly too high, most of all in the magnets Fe and FeSn, at 1.7 and 2.6 times the measured."}, "notes": ["BoltzTraP2 interpolated the bands from 288 irreducible k-points. The sums over the Fermi surface are at 300 K, without spin–orbit coupling. The plasma frequency is Drude's, unscreened. All electrons are taken to have one mean free path λ, which isn't calculated. Correlations that make electrons heavier are left out."], "values": {"plasma_frequency_eV": 4.15, "rms_fermi_velocity_1e5_m_per_s": 4.43, "resistivity_times_mean_free_path_1e-16_ohm_m2": 13.1, "lowest_plasma_frequency_eV": 3.94, "highest_plasma_frequency_eV": 4.25, "resistivity_times_mean_free_path_along_best_axis_1e-16_ohm_m2": 12.6, "resistivity_times_mean_free_path_along_worst_axis_1e-16_ohm_m2": 14.3}, "structure": {"cell": {"a": 3.229, "c": 6.174}, "sites": [["Hf", "1a", 0, 0, 0], ["Ti", "1b", 0.5, 0.5, 0.301], ["Pd", "1a", 0, 0, 0.5273], ["Cu", "1b", 0.5, 0.5, 0.7546]], "relaxed_in": "r²SCAN", "starting_structure": "a calculated one from the Alexandria database"}, "ground_state": {"method": "r²SCAN", "program": "dft", "energy_above_hull_meV_per_atom": 40, "magnetic_order": "none"}, "notes_on_the_results": {"notes": ["The plasma frequency is 4.25 eV in the ab plane and 3.94 along c, with a root mean square of 4.15. On their own k-mesh, these sums have 0.54 states per eV and atom at the Fermi level.", "The resistivity times λ is 12.6 × 10⁻¹⁶ Ω m² in the ab plane and 14.3 along c, with a harmonic mean of 13.1."]}, "run_times": {"this_property": ["r²SCAN single point with band energies, 3 runs (4 atoms, 648 k-points): from 16 s (bands at 126 k-points) to 20 s (bands at 320 k-points) on 4 vCPUs (AMD EPYC), summing to 53 s.", "BoltzTraP2, band interpolation and Boltzmann transport, 2 runs (4 atoms, 3 bands): 3 s (126 irreducible k-points) and 3 s (288 irreducible k-points) on 4 vCPUs (AMD EPYC).", "Together these used 3.9 vCPU-minutes."]}}